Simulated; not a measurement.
{"formula": "BaLa4Cu5O12", "space_group": "P4/m", "property": "refractive index and optical absorption", "method": {"name": "r²SCAN by independent particles, moved to HSE06's gap, without excitons, local fields, phonons or spin–orbit coupling", "program": "dft", "known_error": "We have no test on magnets, and in our tests on 54 other crystals with direct gaps over 1.2 eV, it missed the refractive index measured below the gap by 3% on average."}, "notes": ["The onsets share the error of HSE06's gap. In our tests on nine magnetic oxides of copper, HSE06's gap was always wider than the measured one, by 1.4 eV on average.", "The remaining notes are on the crystal's structure and ground state.", "r²SCAN binds monovalent Cu in oxides too weakly against divalent Cu and the metal, by about 0.1 eV for each Cu atom in our test against measurement. So it makes Cu₂O unstable against CuO and Cu, though the real one is stable.", "r²SCAN can choose the wrong magnetic order, or give one to a crystal that really has none."], "caution": "Some of these results are doubtful; see the notes after them.", "values": {"refractive_index_at_long_wavelengths": 2.43, "electronic_permittivity": 5.91, "refractive_index_at_589_nm": 2.64, "refractive_index_at_589_nm_by_polarisation": {"across c": 2.53, "along c": 2.84}, "birefringence_at_long_wavelengths": 0.206, "birefringence_at_589_nm": 0.303, "abbe_number": 7.4, "onset_of_direct_absorption_at_1_per_μm_eV": 3.21, "onset_above_band_gap_eV": 0.45, "onset_of_direct_absorption_at_10_per_μm_eV": 3.26, "direct_absorption_at_589_nm_per_μm": 0, "efficiency_of_an_ideal_solar_cell_0.5_μm_thick_by_direct_absorption_percent": 2.5}, "structure": {"cell": {"a": 8.661, "c": 3.846}, "sites": [["Ba", "1a", 0, 0, 0], ["La", "4j", 0.2022, 0.3733, 0], ["Cu", "1d", 0.5, 0.5, 0.5], ["Cu", "4k", 0.0945, 0.6688, 0.5], ["O", "4j", 0.0901, 0.6533, 0], ["O", "4k", 0.1046, 0.2334, 0.5], ["O", "4k", 0.2881, 0.5558, 0.5]], "relaxed_in": "r²SCAN", "starting_structure": "a calculated one from the Materials Project"}, "ground_state": {"method": "r²SCAN", "program": "dft", "energy_above_hull_meV_per_atom": 6, "magnetic_order": "antiferromagnetic"}, "notes_on_the_results": {"notes": ["Every transition is moved up by 2.15 eV, which makes the least direct gap 3.08 eV, as in HSE06. The band gap in HSE06 is 2.76 eV, and without phonons nothing is absorbed between the two.", "The transition across r²SCAN's least direct gap is forbidden or nearly so: its Kane energy 2|p|²/m is under 0.01 eV. The first transition at that point whose mean Kane energy is 1 eV or more lies 0.32 eV higher.", "The polarisations' onsets lie close together: their spread, from where one reaches 1 per μm to where all do, is 0.05 eV.", "Up to 10 eV, the mean ε₂, smoothed by 0.1 eV, has a peak of 14 at 3.4 eV.", "Sunlight (AM1.5G) offers 3.4 mA/cm² above the band gap of 2.76 eV, of which a film 500 nm thick on a mirror, with no reflection at its front, absorbs 1.1 by direct transitions. With only the radiative loss of a perfect absorber with that gap, a film's efficiency would be 2.5%. With so indirect a gap a real film also absorbs with a phonon's help, as silicon does, and could be far more efficient. That is as uncertain as the absorption near the edge.", "The shift exceeds the gap that it corrects, so the strength of the absorption near the edge is uncertain. Where that absorption is strong, the index is uncertain too, even at long wavelengths. In a magnet one shift for all transitions is crude, and those within an ion's own shell, which colour many such crystals, are missing. r²SCAN misplaces the f levels of La, so the transitions from or to them are unreliable.", "The remaining notes are on the crystal's structure and ground state.", "Without a U, the gap in r²SCAN of a compound with moments on an open d shell can be several times too narrow."]}, "run_times": {"this_property": ["HSE06 single point with band energies (44 atoms, 8 k-points, bands at 4 k-points, spin-polarised): 70 s on 32 vCPUs (AMD EPYC).", "r²SCAN single point with independent-particle optics (44 atoms, 72 k-points, 36-point k-mesh for the optics, 453 bands, k·p interpolation between the k-points, spin-polarised): 3.1 min on 16 vCPUs (AMD EPYC).", "r²SCAN single point with independent-particle optics (44 atoms, 72 k-points, 1 k-point for the optics, 162 empty bands, spin-polarised): 79 s on 16 vCPUs (AMD EPYC).", "Together these used 1.8 vCPU-hours."]}}